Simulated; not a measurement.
{"formula": "NiBr2", "space_group": "R-3m", "property": "dielectric response", "method": {"name": "r²SCAN+U+rVV10 (U = 2.4 eV on Ni) finite displacements for the vibrations and the Born charges, by forces and Berry phases, and HSE06 perturbation theory for the electronic permittivity, at 0 K, in its magnetic order", "program": "dft", "known_error": "In our tests of this method on magnetic insulators in which HSE06 gave a value, most of them with a U, the electronic permittivity was typically 5% from the measured one (12 crystals, whose mean errors reached 10%), and the static one typically 7% (15, many measured at room temperature, whose mean errors reached 21%), but no tested crystal was made of layers or chains."}, "notes": ["Perturbation theory here doesn't take r²SCAN with spin, so the electronic permittivity is HSE06's, on the same structure.", "The indices and the reflectance, at normal incidence, hold well below the gap and above the vibrations, and the polarisability is by Clausius and Mossotti's relation. A single permittivity is a mean over directions, and the single index and the reflectance follow from the mean electronic permittivity. The principal indices are listed lowest first, and the birefringence is their spread.", "Tensors have x along a and y in the plane of a and b, and a Born tensor is that of the atom at its site's listed position, with a row for each direction of the field.", "The listed frequencies are harmonic, at Γ and transverse, with each degenerate set given once. Stability away from Γ wasn't calculated.", "The remaining notes are on the crystal's structure and ground state.", "In our tests on five chlorides and bromides, the gap in r²SCAN with a U was up to 1.5 eV too narrow.", "r²SCAN+U+rVV10 can choose the wrong magnetic order, or give one to a crystal that really has none."], "structure": {"cell": {"a": 3.658, "c": 18.377}, "sites": [["Ni", "3a", 0, 0, 0], ["Br", "6c", 0, 0, 0.2554]], "relaxed_in": "r²SCAN+U+rVV10 (U = 2.4 eV on Ni)", "starting_structure": "a measured one from the Crystallography Open Database"}, "values": {"static_permittivity": 6.04, "electronic_permittivity": 4.27, "ionic_permittivity": 1.77, "refractive_index": 2.07, "principal_refractive_indices": [1.889, 2.151, 2.151], "birefringence": 0.262, "reflectance_below_the_gap": 0.121, "electronic_polarisability_Å3_per_formula_unit": 8.85, "static_permittivity_tensor": [[7.1, 0, 0], [0, 7.1, 0], [0, 0, 3.92]], "electronic_permittivity_tensor": [[4.63, 0, 0], [0, 4.63, 0], [0, 0, 3.57]], "born_charges_e": [{"site": "Ni", "mean": 1.82, "tensor": [[2.21, 0, 0], [0, 2.21, 0], [0, 0, 1.05]]}, {"site": "Br", "mean": -0.91, "tensor": [[-1.1, 0, 0], [0, -1.1, 0], [0, 0, -0.53]]}], "infrared_active_frequencies_cm-1": [178, 226], "permittivity_that_each_adds": [1.65, 0.12], "other_optical_frequencies_cm-1": [106, 171], "highest_polar_longitudinal_frequency_cm-1": 237}, "ground_state": {"method": "r²SCAN+U+rVV10", "program": "dft", "energy_above_hull_meV_per_atom": 0, "magnetic_order": "antiferromagnetic"}, "notes_on_the_results": {"notes": ["Of the 1.77 that the ions add to the mean permittivity, 1.65 comes from the vibration at 178 cm⁻¹ (kinetic energy 73% Ni and 27% Br). The polar vibrations' mean frequency, weighted by what each adds and taken over inverse squares, is 180 cm⁻¹.", "The lowest optical vibration's kinetic energy is 100% Br, and the highest one's 73% Ni and 27% Br.", "The structure's symmetry forbids piezoelectricity.", "For comparison, the crystal was relaxed again and calculated wholly in PBEsol, with a U of 6.2 eV on Ni, without dispersion forces. Its volume there is 3.9% larger. Its gap on the k-mesh is then 2.19 eV. That gives a mean electronic permittivity of 4.47 and a static one of 6.05, with the lowest vibration at 101 cm⁻¹. That relaxation, and any run in PBEsol with phonons or Berry phases, count in this record's times, but not in its values."]}, "run_times": {"this_property": ["r²SCAN+U+rVV10 finite-difference Γ-point phonons with their ground state (6 atoms, 121 k-points, spin-polarised): 23 s on 16 vCPUs (AMD EPYC).", "r²SCAN+U+rVV10 single point with Berry-phase polarisation (6 atoms, 8×8×8 k-mesh, spin-polarised): 12 s on 4 vCPUs (AMD EPYC).", "r²SCAN+U+rVV10 single point with Berry-phase polarisation, 3 runs (6 atoms, 8×8×8 k-mesh, spin-polarised): 19 to 22 s each on 16 vCPUs (AMD EPYC), summing to 61 s.", "HSE06 single point (6 atoms, 49 k-points, spin-polarised): 12 s on 16 vCPUs (AMD EPYC).", "HSE06 DFPT permittivity and Born charges with their ground state (6 atoms, 49 k-points, further k-points of its own for the field's response, spin-polarised): 1.8 min on 16 vCPUs (AMD EPYC).", "PBEsol+U single point (6 atoms, 100 k-points, spin-polarised): 7 s on 4 vCPUs (AMD EPYC).", "PBEsol+U relaxation, 2 runs (6 atoms, spin-polarised): 11 s (256 k-points, 2 steps) and 12 s (100 k-points, 7 steps) on 4 vCPUs (AMD EPYC).", "PBEsol+U single point with band energies, 3 runs (6 atoms, 256 k-points, spin-polarised): from 11 s (bands at 26 k-points) to 13 s (bands at 47 k-points) on 4 vCPUs (AMD EPYC), summing to 36 s.", "PBEsol+U DFPT Γ-point phonons, permittivity and Born charges with their ground state (6 atoms, 121 k-points, further k-points of its own for the field's response, spin-polarised): 20 s on 16 vCPUs (AMD EPYC).", "Together these used 64 vCPU-minutes."]}}